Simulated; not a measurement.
{"series": "Monolayers of SnS's type, with Ge and S above, X and S below", "what_changes": "the element X", "about": "These values are gathered from the members' own records, and the series may have further members that aren't given here. A pair of members is compared in the methods that have both. The methods disagree on it if two put it in opposite orders, each by more than any stated margin, and it's otherwise too close to tell if one is within that margin. Signs are counted likewise. A percentage is null where the mean size is within the margin. Agreement between methods doesn't show that they're right.", "quantities": [{"quantity": "the size of the polarisation along x, in pC/m", "methods_and_checks": ["Plane-wave PAW DFT in VASP, for free-standing layers with static nuclei, each in its method's own structure. Any values in HSE06 or the RPA are instead single points on the r²SCAN+rVV10 structures. Each layer's type of structure is assumed, and it may never have been made in that form. The layer has two puckered planes, in a rectangular cell of 4 atoms. Its polar shift is the metals' along x (armchair), against the chalcogens that they face across the layer. The barrier is the top of the path over the polar form, with that form's lattice held. A free lattice could instead turn its polar axis by way of the form with the shift along the diagonal, which lies far lower. Polarisations, energies and gaps weren't checked against measurements. r²SCAN+rVV10's polar displacements are 21% off those measured in bulk crystals."], "members": [{"member": "GeS", "r²SCAN+rVV10": 548.0, "r²SCAN": 557.0, "PBEsol": 366.0, "LDA": 357.0, "HSE06": 545.0}, {"member": "PbGeS₂ (Ge and S above, Pb and S below)", "note": "In r²SCAN+rVV10 another form lies lower.", "r²SCAN+rVV10": 334.0, "r²SCAN": 356.0, "PBEsol": 262.0, "LDA": 259.0, "HSE06": 331.0}, {"member": "SnGeS₂ (Ge and S above, Sn and S below)", "r²SCAN+rVV10": 457.0, "r²SCAN": 482.0, "PBEsol": 303.0, "LDA": 296.0, "HSE06": 454.0}], "agreement": {"margin": 2.0, "all methods": {"on_each_member's_sign": {"agree": 3, "disagree": 0}, "on_each_pair's_order": {"agree": 3, "disagree": 0}}, "r²SCAN against r²SCAN+rVV10": {"on_each_member's_sign": {"agree": 3, "disagree": 0}, "on_each_pair's_order": {"agree": 3, "disagree": 0}, "mean_difference": 18.7, "mean_absolute_difference_as_percent_of_the_mean_size": 4.2, "mean_absolute_difference_in_changes_between_members_as_percent_of_their_mean_size": 7.5}, "PBEsol against r²SCAN+rVV10": {"on_each_member's_sign": {"agree": 3, "disagree": 0}, "on_each_pair's_order": {"agree": 3, "disagree": 0}, "mean_difference": -136.0, "mean_absolute_difference_as_percent_of_the_mean_size": 30.5, "mean_absolute_difference_in_changes_between_members_as_percent_of_their_mean_size": 51.4}, "LDA against r²SCAN+rVV10": {"on_each_member's_sign": {"agree": 3, "disagree": 0}, "on_each_pair's_order": {"agree": 3, "disagree": 0}, "mean_difference": -142.0, "mean_absolute_difference_as_percent_of_the_mean_size": 31.9, "mean_absolute_difference_in_changes_between_members_as_percent_of_their_mean_size": 54.2}, "HSE06 against r²SCAN+rVV10": {"on_each_member's_sign": {"agree": 3, "disagree": 0}, "on_each_pair's_order": {"agree": 3, "disagree": 0}, "mean_difference": -3.0, "mean_absolute_difference_as_percent_of_the_mean_size": 0.7, "mean_absolute_difference_in_changes_between_members_as_percent_of_their_mean_size": 0.0}}}, {"quantity": "the barrier to uniform reversal with the lattice held, in meV per cell", "methods_and_checks": ["Plane-wave PAW DFT in VASP, for free-standing layers with static nuclei, each in its method's own structure. Any values in HSE06 or the RPA are instead single points on the r²SCAN+rVV10 structures. Each layer's type of structure is assumed, and it may never have been made in that form. The layer has two puckered planes, in a rectangular cell of 4 atoms. Its polar shift is the metals' along x (armchair), against the chalcogens that they face across the layer. The barrier is the top of the path over the polar form, with that form's lattice held. A free lattice could instead turn its polar axis by way of the form with the shift along the diagonal, which lies far lower. Polarisations, energies and gaps weren't checked against measurements. r²SCAN+rVV10's polar displacements are 21% off those measured in bulk crystals."], "members": [{"member": "GeS", "r²SCAN+rVV10": 597.3, "r²SCAN": 678.17, "PBEsol": 92.61, "LDA": 73.29, "HSE06": 570.26}, {"member": "PbGeS₂ (Ge and S above, Pb and S below)", "note": "In r²SCAN+rVV10 another form lies lower.", "r²SCAN+rVV10": 208.98, "r²SCAN": 263.37, "PBEsol": 80.91, "LDA": 69.8, "HSE06": 207.79}, {"member": "SnGeS₂ (Ge and S above, Sn and S below)", "r²SCAN+rVV10": 424.43, "r²SCAN": 545.73, "PBEsol": 76.16, "LDA": 63.83, "HSE06": 411.12}], "agreement": {"margin": 0.5, "all methods": {"on_each_member's_sign": {"agree": 3, "disagree": 0}, "on_each_pair's_order": {"agree": 2, "disagree": 1}}, "r²SCAN against r²SCAN+rVV10": {"on_each_member's_sign": {"agree": 3, "disagree": 0}, "on_each_pair's_order": {"agree": 3, "disagree": 0}, "mean_difference": 85.5, "mean_absolute_difference_as_percent_of_the_mean_size": 20.8, "mean_absolute_difference_in_changes_between_members_as_percent_of_their_mean_size": 17.2}, "PBEsol against r²SCAN+rVV10": {"on_each_member's_sign": {"agree": 3, "disagree": 0}, "on_each_pair's_order": {"agree": 2, "disagree": 1}, "mean_difference": -327.0, "mean_absolute_difference_as_percent_of_the_mean_size": 79.7, "mean_absolute_difference_in_changes_between_members_as_percent_of_their_mean_size": 97.0}, "LDA against r²SCAN+rVV10": {"on_each_member's_sign": {"agree": 3, "disagree": 0}, "on_each_pair's_order": {"agree": 2, "disagree": 1}, "mean_difference": -341.0, "mean_absolute_difference_as_percent_of_the_mean_size": 83.2, "mean_absolute_difference_in_changes_between_members_as_percent_of_their_mean_size": 99.1}, "HSE06 against r²SCAN+rVV10": {"on_each_member's_sign": {"agree": 3, "disagree": 0}, "on_each_pair's_order": {"agree": 3, "disagree": 0}, "mean_difference": -13.8, "mean_absolute_difference_as_percent_of_the_mean_size": 3.4, "mean_absolute_difference_in_changes_between_members_as_percent_of_their_mean_size": 6.7}}}, {"quantity": "the energy with no polar shift over the polar form's, on that form's lattice, in meV per cell", "methods_and_checks": ["Plane-wave PAW DFT in VASP, for free-standing layers with static nuclei, each in its method's own structure. Any values in HSE06 or the RPA are instead single points on the r²SCAN+rVV10 structures. Each layer's type of structure is assumed, and it may never have been made in that form. The layer has two puckered planes, in a rectangular cell of 4 atoms. Its polar shift is the metals' along x (armchair), against the chalcogens that they face across the layer. The barrier is the top of the path over the polar form, with that form's lattice held. A free lattice could instead turn its polar axis by way of the form with the shift along the diagonal, which lies far lower. Polarisations, energies and gaps weren't checked against measurements. r²SCAN+rVV10's polar displacements are 21% off those measured in bulk crystals."], "members": [{"member": "GeS", "r²SCAN+rVV10": 871.5, "r²SCAN": 1006.83, "PBEsol": 99.54, "LDA": 80.82, "HSE06": 824.44}, {"member": "PbGeS₂ (Ge and S above, Pb and S below)", "note": "In r²SCAN+rVV10 another form lies lower.", "r²SCAN+rVV10": 281.95, "r²SCAN": 344.02, "PBEsol": 128.53, "LDA": 111.28, "HSE06": 273.18}, {"member": "SnGeS₂ (Ge and S above, Sn and S below)", "r²SCAN+rVV10": 497.21, "r²SCAN": 663.65, "PBEsol": 99.07, "LDA": 84.27, "HSE06": 475.3}], "agreement": {"margin": 0.5, "all methods": {"on_each_member's_sign": {"agree": 3, "disagree": 0}, "on_each_pair's_order": {"agree": 0, "disagree": 3}}, "r²SCAN against r²SCAN+rVV10": {"on_each_member's_sign": {"agree": 3, "disagree": 0}, "on_each_pair's_order": {"agree": 3, "disagree": 0}, "mean_difference": 121.0, "mean_absolute_difference_as_percent_of_the_mean_size": 22.0, "mean_absolute_difference_in_changes_between_members_as_percent_of_their_mean_size": 17.7}, "PBEsol against r²SCAN+rVV10": {"on_each_member's_sign": {"agree": 3, "disagree": 0}, "on_each_pair's_order": {"agree": 0, "disagree": 2, "too_close_to_tell": 1}, "mean_difference": -441.0, "mean_absolute_difference_as_percent_of_the_mean_size": 80.2, "mean_absolute_difference_in_changes_between_members_as_percent_of_their_mean_size": 104.9}, "LDA against r²SCAN+rVV10": {"on_each_member's_sign": {"agree": 3, "disagree": 0}, "on_each_pair's_order": {"agree": 0, "disagree": 3}, "mean_difference": -458.0, "mean_absolute_difference_as_percent_of_the_mean_size": 83.3, "mean_absolute_difference_in_changes_between_members_as_percent_of_their_mean_size": 105.2}, "HSE06 against r²SCAN+rVV10": {"on_each_member's_sign": {"agree": 3, "disagree": 0}, "on_each_pair's_order": {"agree": 3, "disagree": 0}, "mean_difference": -25.9, "mean_absolute_difference_as_percent_of_the_mean_size": 4.7, "mean_absolute_difference_in_changes_between_members_as_percent_of_their_mean_size": 6.5}}}, {"quantity": "the polar shift along x, in Å", "methods_and_checks": ["Plane-wave PAW DFT in VASP, for free-standing layers with static nuclei, each in its method's own structure. Any values in HSE06 or the RPA are instead single points on the r²SCAN+rVV10 structures. Each layer's type of structure is assumed, and it may never have been made in that form. The layer has two puckered planes, in a rectangular cell of 4 atoms. Its polar shift is the metals' along x (armchair), against the chalcogens that they face across the layer. The barrier is the top of the path over the polar form, with that form's lattice held. A free lattice could instead turn its polar axis by way of the form with the shift along the diagonal, which lies far lower. Polarisations, energies and gaps weren't checked against measurements. r²SCAN+rVV10's polar displacements are 21% off those measured in bulk crystals."], "members": [{"member": "GeS", "r²SCAN+rVV10": 0.688, "r²SCAN": 0.739, "PBEsol": 0.348, "LDA": 0.32}, {"member": "PbGeS₂ (Ge and S above, Pb and S below)", "note": "In r²SCAN+rVV10 another form lies lower.", "r²SCAN+rVV10": 0.423, "r²SCAN": 0.47, "PBEsol": 0.31, "LDA": 0.291}, {"member": "SnGeS₂ (Ge and S above, Sn and S below)", "r²SCAN+rVV10": 0.582, "r²SCAN": 0.655, "PBEsol": 0.328, "LDA": 0.307}], "agreement": {"margin": 0.01, "all methods": {"on_each_member's_sign": {"agree": 3, "disagree": 0}, "on_each_pair's_order": {"agree": 3, "disagree": 0}}, "r²SCAN against r²SCAN+rVV10": {"on_each_member's_sign": {"agree": 3, "disagree": 0}, "on_each_pair's_order": {"agree": 3, "disagree": 0}, "mean_difference": 0.057, "mean_absolute_difference_as_percent_of_the_mean_size": 10.1, "mean_absolute_difference_in_changes_between_members_as_percent_of_their_mean_size": 9.8}, "PBEsol against r²SCAN+rVV10": {"on_each_member's_sign": {"agree": 3, "disagree": 0}, "on_each_pair's_order": {"agree": 3, "disagree": 0}, "mean_difference": -0.236, "mean_absolute_difference_as_percent_of_the_mean_size": 41.8, "mean_absolute_difference_in_changes_between_members_as_percent_of_their_mean_size": 85.7}, "LDA against r²SCAN+rVV10": {"on_each_member's_sign": {"agree": 3, "disagree": 0}, "on_each_pair's_order": {"agree": 3, "disagree": 0}, "mean_difference": -0.258, "mean_absolute_difference_as_percent_of_the_mean_size": 45.8, "mean_absolute_difference_in_changes_between_members_as_percent_of_their_mean_size": 89.1}}}, {"quantity": "the gap, in eV", "methods_and_checks": ["Plane-wave PAW DFT in VASP, for free-standing layers with static nuclei, each in its method's own structure. Any values in HSE06 or the RPA are instead single points on the r²SCAN+rVV10 structures. Each layer's type of structure is assumed, and it may never have been made in that form. The layer has two puckered planes, in a rectangular cell of 4 atoms. Its polar shift is the metals' along x (armchair), against the chalcogens that they face across the layer. The barrier is the top of the path over the polar form, with that form's lattice held. A free lattice could instead turn its polar axis by way of the form with the shift along the diagonal, which lies far lower. Polarisations, energies and gaps weren't checked against measurements. r²SCAN+rVV10's polar displacements are 21% off those measured in bulk crystals."], "members": [{"member": "GeS", "r²SCAN+rVV10": 1.971, "r²SCAN": 2.055, "PBEsol": 1.246, "PBEsol with spin–orbit coupling": 1.213, "LDA": 1.165, "HSE06": 2.403}, {"member": "PbGeS₂ (Ge and S above, Pb and S below)", "note": "In r²SCAN+rVV10 another form lies lower.", "r²SCAN+rVV10": 1.541, "r²SCAN": 1.595, "PBEsol": 1.244, "LDA": 1.214, "HSE06": 1.837}, {"member": "SnGeS₂ (Ge and S above, Sn and S below)", "r²SCAN+rVV10": 1.685, "r²SCAN": 1.727, "PBEsol": 1.257, "PBEsol with spin–orbit coupling": 1.211, "LDA": 1.239, "HSE06": 2.036}], "agreement": {"margin": 0.02, "all methods": {"on_each_member's_sign": {"agree": 3, "disagree": 0}, "on_each_pair's_order": {"agree": 0, "disagree": 2, "too_close_to_tell": 1}}, "r²SCAN against r²SCAN+rVV10": {"on_each_member's_sign": {"agree": 3, "disagree": 0}, "on_each_pair's_order": {"agree": 3, "disagree": 0}, "mean_difference": 0.06, "mean_absolute_difference_as_percent_of_the_mean_size": 3.5, "mean_absolute_difference_in_changes_between_members_as_percent_of_their_mean_size": 9.8}, "PBEsol against r²SCAN+rVV10": {"on_each_member's_sign": {"agree": 3, "disagree": 0}, "on_each_pair's_order": {"agree": 0, "disagree": 0, "too_close_to_tell": 3}, "mean_difference": -0.483, "mean_absolute_difference_as_percent_of_the_mean_size": 27.9, "mean_absolute_difference_in_changes_between_members_as_percent_of_their_mean_size": 99.5}, "LDA against r²SCAN+rVV10": {"on_each_member's_sign": {"agree": 3, "disagree": 0}, "on_each_pair's_order": {"agree": 1, "disagree": 2}, "mean_difference": -0.526, "mean_absolute_difference_as_percent_of_the_mean_size": 30.4, "mean_absolute_difference_in_changes_between_members_as_percent_of_their_mean_size": 111.4}, "HSE06 against r²SCAN+rVV10": {"on_each_member's_sign": {"agree": 3, "disagree": 0}, "on_each_pair's_order": {"agree": 3, "disagree": 0}, "mean_difference": 0.36, "mean_absolute_difference_as_percent_of_the_mean_size": 20.8, "mean_absolute_difference_in_changes_between_members_as_percent_of_their_mean_size": 31.6}, "PBEsol with spin–orbit coupling against r²SCAN+rVV10": {"on_each_member's_sign": {"agree": 2, "disagree": 0}, "on_each_pair's_order": {"agree": 0, "disagree": 0, "too_close_to_tell": 1}, "mean_difference": -0.616, "mean_absolute_difference_as_percent_of_the_mean_size": 33.7, "mean_absolute_difference_in_changes_between_members_as_percent_of_their_mean_size": 99.3}}}]}